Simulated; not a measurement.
{"formula": "Y3Mg2Ir2PtZn", "space_group": "Amm2", "property": "surface energy and work function", "of": {"face": "(0 1 0)", "termination": "Y, with Ir at 0.44 Å beneath it as cut"}, "method": {"name": "r²SCAN on a slab", "program": "dft", "known_error": "In our r²SCAN tests, work functions were 0.2 eV too low on average and up to 0.7 (37 faces of 16 crystals), and five elements' mean surface energies within 21% of measurement; compounds' are untested."}, "notes": ["The surface stress is rough: in our test on one face of a metal, it went from 0.8 to 1.9 N/m with the mesh and the thickness.", "The cut breaks 13.9 Y–Ir (3.00 Å), 13.9 Y–Mg (3.21 Å) and 6.9 Mg–Ir (2.80 Å) bonds per nm², for the two new faces together.", "The slab is bare and stoichiometric. A learned potential (PET-OMat) chose its cut and starting positions, from which r²SCAN relaxed it. A reconstruction may have been missed, and no other thickness was tried.", "The values leave out spin–orbit coupling."], "values": {"surface_energy_J_per_m2": 1.31, "work_function_eV": 3.13, "tensile_surface_stress_averaged_over_directions_N_per_m": 0.4, "outer_atoms_move_out_from_slab_middle_A": {"Y": -0.11}}, "structure": {"cell": {"a": 3.971, "b": 12.562, "c": 7.253}, "sites": [["Y", "2a", 0, 0, 0], ["Y", "4d", 0, 0.2017, 0.3671], ["Mg", "4e", 0.5, 0.1221, 0.7003], ["Ir", "4e", 0.5, 0.1667, 0.0763], ["Pt", "2a", 0, 0, 0.5708], ["Zn", "2b", 0.5, 0, 0.3234]], "relaxed_in": "r²SCAN", "starting_structure": "a calculated one from the Open Quantum Materials Database", "slab": {"atoms": 18, "thickness_A": 12.6, "surface_cell": {"a": 3.97, "b": 7.25, "gamma": 90.0}}}, "ground_state": {"method": "r²SCAN", "program": "dft", "energy_above_hull_meV_per_atom": 4, "magnetic_order": "none"}, "run_times": {"this_property": ["The learned potential PET-OMat, first guess at the structure, which DFT may not use (9 atoms): 11 s on 4 vCPUs (AMD EPYC).", "The learned potential PET-OMat, screening and relaxations of candidate slabs, 4 runs (at most 112 atoms): from 53 s (1 face) to 4.0 min (12 faces) on 16 vCPUs (AMD EPYC), summing to 6.9 min.", "r²SCAN relaxation in a fixed cell, 5 runs (cell with vacuum): from 37 s (18 atoms, 50 k-points, 5 steps) to 2.1 min (54 atoms, 15 k-points, 6 steps) on 16 vCPUs (Intel Xeon), summing to 5.7 min.", "r²SCAN single point, 9 runs: from 28 s (18 atoms, 112 k-points, cell with vacuum) to 2.6 min (54 atoms, 35 k-points, cell with vacuum) on 16 vCPUs, summing to 11 min.", "Together these used 6.4 vCPU-hours.", "These runs were for 5 cuts of its faces together."]}}